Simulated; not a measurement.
{"formula": "LuP3O9", "space_group": "Cc", "property": "electronic permittivity and Born charges", "method": {"name": "HSE06 perturbation theory, with the ions held, on the structure from r²SCAN", "program": "dft", "known_error": "In our tests of HSE06 on 19 crystals without moments, the electronic permittivity was typically 2% from the measured one, and at worst 35% too low."}, "notes": ["The indices and the reflectance, at normal incidence, hold well below the gap and above the vibrations, and the polarisability is by Clausius and Mossotti's relation. A single permittivity is a mean over directions, and the single index and the reflectance follow from the mean electronic permittivity. The principal indices are listed lowest first, and the birefringence is their spread.", "Tensors have x along a and y in the plane of a and b, and a Born tensor is that of the atom at its site's listed position, with a row for each direction of the field. An element's sites are numbered in the structure's order.", "The structure's stability wasn't tested in HSE06.", "The remaining notes are on the crystal's structure and ground state.", "The gap in r²SCAN is typically 20 to 30% too narrow, by our tests."], "caution": "The crystal's structure or ground state is in some doubt; see the notes after the results.", "values": {"electronic_permittivity": 2.41, "refractive_index": 1.55, "principal_refractive_indices": [1.542, 1.549, 1.563], "birefringence": 0.021, "reflectance_below_the_gap": 0.047, "electronic_polarisability_Å3_per_formula_unit": 14.1, "electronic_permittivity_tensor": [[2.44, 0, -0.02], [0, 2.4, 0], [-0.02, 0, 2.38]], "born_charges_e": [{"site": "Lu", "mean": 3.99, "tensor": [[4.18, -0.08, -0.36], [-0.05, 3.9, 0.04], [0.41, 0.13, 3.89]]}, {"site": "P1", "mean": 3.78, "tensor": [[3.86, 0.09, 0.25], [-0.04, 3.65, -0.26], [-0.53, 0.49, 3.83]]}, {"site": "P2", "mean": 3.8, "tensor": [[3.81, -0.34, 0.08], [0.42, 4.19, 0.07], [0.04, -0.2, 3.4]]}, {"site": "P3", "mean": 3.8, "tensor": [[3.82, 0.58, -0.06], [-0.33, 3.67, -0.24], [-0.37, 0.05, 3.92]]}, {"site": "O1", "mean": -1.68, "tensor": [[-2.56, -0.63, 0.56], [-0.58, -1.22, 0.23], [0.54, 0.13, -1.27]]}, {"site": "O2", "mean": -1.67, "tensor": [[-1.14, -0.05, -0.01], [0.01, -1.73, -0.88], [0.13, -0.92, -2.14]]}, {"site": "O3", "mean": -1.67, "tensor": [[-1.57, 0.49, -0.69], [0.61, -1.71, 0.72], [-0.64, 0.56, -1.72]]}, {"site": "O4", "mean": -1.8, "tensor": [[-1.12, 0.24, -0.55], [0.33, -1.41, 0.95], [-0.49, 0.91, -2.86]]}, {"site": "O5", "mean": -1.76, "tensor": [[-1.92, 1.17, 0.19], [1.04, -2.25, -0.28], [0.36, -0.43, -1.11]]}, {"site": "O6", "mean": -1.8, "tensor": [[-2.04, -1.13, 0.48], [-1.11, -2.28, 0.47], [0.56, 0.54, -1.09]]}, {"site": "O7", "mean": -1.67, "tensor": [[-1.52, -0.59, -0.49], [-0.61, -1.92, -0.73], [-0.57, -0.69, -1.56]]}, {"site": "O8", "mean": -1.65, "tensor": [[-1.19, 0.04, 0.05], [-0.11, -1.77, 0.87], [0.12, 0.88, -2.01]]}, {"site": "O9", "mean": -1.67, "tensor": [[-2.61, 0.34, 0.53], [0.46, -1.13, -0.16], [0.44, -0.18, -1.27]]}]}, "structure": {"cell": {"a": 14.032, "b": 6.687, "c": 9.972, "beta": 127.51}, "sites": [["Lu", "4a", 0, 0.2338, 0], ["P", "4a", 0.1499, 0.4129, 0.8336], ["P", "4a", 0.2574, 0.0778, 0.773], ["P", "4a", 0.3497, 0.3951, 0.6651], ["O", "4a", 0.0626, 0.3226, 0.8542], ["O", "4a", 0.1024, 0.4863, 0.1709], ["O", "4a", 0.1359, -0.0075, 0.1275], ["O", "4a", 0.2291, 0.4289, 0.4798], ["O", "4a", 0.2476, 0.2489, 0.876], ["O", "4a", 0.3213, 0.1828, 0.7037], ["O", "4a", 0.3441, 0.0718, 0.3988], ["O", "4a", 0.3633, 0.4531, 0.285], ["O", "4a", 0.4524, 0.3716, 0.6594]], "relaxed_in": "r²SCAN", "starting_structure": "a calculated one from the Materials Project"}, "ground_state": {"method": "r²SCAN", "program": "dft", "energy_above_hull_meV_per_atom": 11, "magnetic_order": "none"}, "notes_on_the_results": {"notes": ["The remaining notes are on the crystal's structure and ground state.", "The crystal lies 11 meV per atom above another structure of this formula, one from the Materials Project in space group P2_1/m."]}, "run_times": {"this_property": ["HSE06 single point (26 atoms, 12 k-points): 46 s on 16 vCPUs (Intel Xeon).", "HSE06 DFPT permittivity and Born charges with their ground state (26 atoms, 12 k-points, further k-points of its own for the field's response): 55 s on 16 vCPUs (AMD EPYC).", "Together these used 27 vCPU-minutes."]}}